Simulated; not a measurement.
{"formula": "Ag4Au4Te", "space_group": "I4/mmm", "property": "Mössbauer parameters", "of": {"nucleus": "197Au"}, "method": {"name": "r²SCAN", "program": "dft", "known_error": "Those of linear gold(I) were 11 to 38% too small, and those of square-planar gold(III) up to 1.9 mm/s off, most of all where the measured one is near zero."}, "notes": ["Spin–orbit coupling is left out, which can move the gradients at and beside Au and Te. In our tests it moved some heavy elements' by next to nothing, and Bi's in Bi₂Se₃ by over half."], "values": {"sites": {"Au": {"isomer_shift_mm_per_s": null, "quadrupole_splitting_mm_per_s": 0.21, "Vzz_1e21_V_per_m2": 1.91, "asymmetry": 0.58, "Vzz_axis": "at right angles to c (along its bonds to Au and Te)"}}}, "structure": {"cell": {"a": 8.923, "c": 4.192}, "sites": [["Ag", "8h", 0.3264, 0.3264, 0], ["Au", "8i", 0.3375, 0, 0], ["Te", "2a", 0, 0, 0]], "relaxed_in": "r²SCAN", "starting_structure": "a calculated one from the Alexandria database"}, "ground_state": {"method": "r²SCAN", "program": "dft", "energy_above_hull_meV_per_atom": 92, "magnetic_order": "none"}, "notes_on_the_results": {"notes": ["The parameters are for atoms at rest. Velocities are for the γ ray of 77.3 keV. The splitting has the sign of eQVzz, for the ground level's tabulated quadrupole moment Q of +547 mb (Stone, IAEA, INDC(NDS)-0833, 2021).", "At Au the isomer shift comes out as +0.15 mm/s.", "At Au, a coarser mesh of k-points changes the quadrupole splitting by 0.02 mm/s.", "By Löwdin's projections in the DFT code, Au's d orbitals hold 9.79 electrons, and dxy + dx²−y² − (dxz + dyz)/2 − dz² is +0.02, with z along the axis of Vzz. These counts move charge from anions to cations, so they compare only between sites with like neighbours, and to about 0.03 electron. A positive imbalance makes Vzz more positive, but uneven p orbitals, which aren't counted, often outweigh it.", "The isomer shift is against a source in Pt, from the density at the nucleus by a straight line that is fitted to the measured shifts of 12 sites. It misses those by nearly a fifth of their range, so the shift isn't given as a value."]}, "run_times": {"this_property": ["r²SCAN single point with electric field gradients (9 atoms, 2,187 k-points): 2.8 min on 4 vCPUs (Intel Xeon).", "r²SCAN single point with electric field gradients on a coarser k-mesh as a check (9 atoms, 1,029 k-points): 38 s on 4 vCPUs (Intel Xeon).", "r²SCAN single point (9 atoms, 648 k-points): 20 s on 4 vCPUs (AMD EPYC).", "Together these used 15 vCPU-minutes."]}}